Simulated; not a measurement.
{"formula": "KMgNpCl6", "space_group": "P-31c", "property": "magnetic ground state among collinear orders", "method": {"name": "r²SCAN+U (U = 1 eV on Np)", "program": "dft", "known_error": "Our tests don't give its error for the magnetic order of a compound of Np or Pu, and it can choose the wrong order, or give one to a crystal that really has none."}, "notes": ["The moments are spins alone, and a site's is that within a sphere whose radius is about 0.4 of its atom's shortest bond.", "The values with spin–orbit coupling rest on a further run, with no atom moved and the spins started along c. All the others leave it out. A small change in an actinide's spin doesn't show that the coupling matters little.", "The moments on neptunium are the spins alone, without the orbital moment, which opposes the spin and is usually as large or larger. The real moments on neptunium, and their order, may be quite different, or they may vanish.", "With spin–orbit coupling a gap in r²SCAN+U is usually too narrow, so it needn't be nearer the real one than the gap without."], "caution": "Some of these results are doubtful; see the notes after them.", "values": {"magnetic_order": "ferromagnetic", "kind_of_order_is_decided_in_this_method": false, "net_moment_μB_per_formula_unit": 4.0, "magnetisation_T": 0.17, "site_moments_μB": {"Np": 3.71}, "with_spin_orbit": {"sizes_of_spin_moments_μB": {"Np": 3.58}, "net_spin_moment_μB_per_formula_unit": 3.88}, "without_it_on_the_same_k_points": {"sizes_of_spin_moments_μB": {"Np": 3.71}, "net_spin_moment_μB_per_formula_unit": 4.0}, "list_of_orders": [{"order": "spins opposed in 2/3 of the Np–Np pairs at 6.93 Å and 2/3 at 7.74 Å", "energy_meV_per_magnetic_atom": -0.1}, {"order": "spins opposed in 2/3 of the Np–Np pairs at 6.93 Å and 1/3 at 7.74 Å", "energy_meV_per_magnetic_atom": -0.1}, {"order": "spins opposed in 2/3 of the Np–Np pairs at 6.93 Å and half at 7.74 Å", "energy_meV_per_magnetic_atom": -0.1}, {"order": "parallel spins", "energy_meV_per_magnetic_atom": 0}]}, "structure": {"cell": {"a": 6.927, "c": 13.251}, "sites": [["K", "2b", 0, 0, 0], ["Mg", "2c", "1/3", "2/3", 0.25], ["Np", "2d", "2/3", "1/3", 0.25], ["Cl", "12i", 0.027, 0.3794, 0.1406]], "relaxed_in": "r²SCAN+U (U = 1 eV on Np)", "starting_structure": "a calculated one from the Alexandria database"}, "ground_state": {"method": "r²SCAN+U", "program": "dft", "energy_above_hull_meV_per_atom": 45}, "notes_on_the_results": {"notes": ["By their coarse meshes of k-points, the list's energies can be several meV off.", "The lowest orders that were compared lie within 1 meV per magnetic atom of each other, so in this method the crystal would order only below about 10 K, if at all, unless other pairs of spins couple more strongly.", "The magnetic order is undecided, since the lowest states are too close to rank with confidence. One of them has opposed spins and no net moment, and the values are for another.", "This is the lowest state found from six collinear starts. The list's distances and energies, per Np, are from rougher runs with fewer k-points, on the structure relaxed from parallel spins. The differences below zero are too small for those runs to tell, and the lowest had no final run. The list leaves out further states, from 0.0 up.", "The electrons with a U may settle in several states, and this is the lowest that a search found in this cell."]}}